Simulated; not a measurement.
{"formula": "MgTe2O5", "space_group": "Pbcn", "property": "relaxed structure and ground state", "method": {"name": "revPBE+D3", "program": "dft", "in_general": "The crystal is relaxed with density functional theory in a plane-wave PAW code, using revPBE+D3, with spin. That is revPBE, a GGA functional, with the D3(BJ) correction for dispersion forces. DFT starts from a learned potential's guess (PET-MAD or PET-OMat) where that lies near the starting structure, and from the starting structure too where the guess goes far. A few collinear magnetic orders are tried wherever a moment survives, and the relaxation keeps the starting symmetry unless such an order lowers it. All this is at 0 K, for perfectly ordered crystals, without zero-point energy, spin–orbit coupling or a Hubbard U."}, "values": {"volume_Å3_per_atom": 14.54, "density_g_per_cm3": 5.13, "formation_energy_eV_per_atom": -1.459, "band_gap_eV": 2.42, "least_direct_gap_eV": 2.42, "magnetic_order": "none"}, "structure": {"cell": {"a": 7.281, "b": 10.679, "c": 5.983}, "sites": [["Mg", "4c", 0, 0.0561, 0.25], ["Te", "8d", 0.1337, 0.345, 0.0044], ["O", "4c", 0, 0.4403, 0.25], ["O", "8d", 0.1466, 0.0673, 0.5505], ["O", "8d", 0.1932, 0.2019, 0.1772]], "relaxed_in": "revPBE+D3", "starting_structure": "a measured one from the Crystallography Open Database", "before_relaxation": {"space_group": "Pbcn", "cell": {"a": 7.239, "b": 10.658, "c": 5.988}, "sites": [["Mg", "4c", 0, 0.0567, 0.25], ["Te", "8d", 0.1334, 0.3454, 0.01], ["O", "4c", 0, 0.4375, 0.25], ["O", "8d", 0.1494, 0.0658, 0.5487], ["O", "8d", 0.1906, 0.2054, 0.1816]]}}, "measured": ["Measured at 295 K: a = 7.239 Å, b = 10.658 Å and c = 5.988 Å (Weil, Acta Crystallographica E, 2005; COD 2207243). The relaxed volume is 0.7% larger. In the measured cell, the relaxed fractional coordinates put every atom within 0.05 Å of its measured place."], "notes_on_the_results": {"notes": ["Relaxed MgTe₂O₅: space group Pbcn, 32 atoms in the primitive cell, 14.54 Å³ per atom, 5.13 g/cm³", "Neighbours: Mg has 6 O (2 at 2.07, 2 at 2.09 and 2 at 2.14 Å) [MgO₆ octahedron, angles 78 to 106°]. Te has 4 O (3 at 1.87 to 2.04 and 1 at 2.38 Å). O1 has 2 Te at 2.04 Å (120° apart). O2 has 1 Te at 1.87 Å and 2 Mg at 2.07 and 2.09 Å. O3 has 2 Te at 1.90 and 2.38 Å and 1 Mg at 2.14 Å. The shortest Mg–Mg distance is 3.22 Å.", "Formation energy: −1.459 eV per atom, from hcp Mg (space group P6_3/mmc), trigonal Te (space group P3_121) and O₂ molecules.", "Magnetism: no moments survive from a start with parallel spins.", "Band gap (revPBE+D3): 2.42 eV, direct, at Γ."]}, "run_times": {"this_calculation": ["The learned potential PET-MAD, first guess at the structure, which DFT may not use (32 atoms): 9 s on 4 vCPUs (AMD EPYC).", "revPBE+D3 single point, 2 runs (32 atoms): 21 s (80 k-points) and 29 s (24 k-points, spin-polarised) on 4 vCPUs (AMD EPYC).", "revPBE+D3 relaxation (32 atoms, 24 k-points, 8 steps): 17 s on 16 vCPUs (Intel Xeon).", "revPBE+D3 single point with band energies (32 atoms, 24 k-points, bands at 57 k-points): 13 s on 16 vCPUs (AMD EPYC).", "revPBE+D3 single point with band energies (32 atoms, 24 k-points, bands at 4 k-points): 14 s on 4 vCPUs (AMD EPYC).", "s-dftd3, D3 dispersion energies at several volumes (32 atoms): 1 s on 4 vCPUs (AMD EPYC).", "Together these used 13 vCPU-minutes."]}}